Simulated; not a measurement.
{"material": "a (100) superlattice of rutile TiO₂ and GeO₂, with 2 and 2 planes of cations in turn, stress-free", "wanted": "its energy against competing phases", "series": ["a (100) superlattice of rutile TiO₂ and another oxide, with 2 and 2 planes of cations in turn, stress-free: that oxide changes", "a (hkl) superlattice of rutile TiO₂ and GeO₂, with 2 and 2 planes of cations in turn, stress-free: the layers' plane changes", "a (100) superlattice of rutile TiO₂ and GeO₂, stress-free: the number of planes of each changes"], "method": "Plane-wave PAW DFT in VASP 6.6.1 (a patched build, r10 and r13), at 0 K and without spin, in a neutral periodic cell, Ti₄Ge₄O₁₆. It has a cutoff of 600 eV, mostly the GW potentials, a correction for Pulay stress, and 12 k-points, moved a quarter of a step off Γ. The learned potential PET-MAD searched for distortions from 34 shaken starts, and PBEsol relaxed its lowest minimum. Each functional relaxed the atoms and the lattice itself, and went on downhill wherever a vibration at Γ was unstable, alone or with a strain, whose stiffness was taken from the learned potential. So only distortions with this cell's period were tried. Each other phase has its own search and relaxations, in a cell and on a k-mesh of its own. HSE06's energies are for the r²SCAN+rVV10 structures, as PBEsol's on a fine k-mesh plus the hybrid's change from it on a coarse one.", "definitions": "A formula unit is that of the undoped host, TiO₂, with its share of any added or missing atoms. Energies have no zero-point or thermal part, and no surfaces. A cell's framework is the bonds of the cations on Ti's sites, up to 1.3 times each one's mean length. The cell counts as its phase while it keeps most of the ideal framework's bonds, gains few others, and keeps roughly its shape, so it may be tilted, distorted, or rebuilt around a dopant. Coordinations are Hoppe's effective ones. Other compounds of these elements, which weren't tried, may lie lower.", "known_errors": ["Against measurements, where the first method is judged by marks that were set beforehand.", "The enthalpy from undoped rutile to anatase, brookite and α-PbO₂-type TiO₂, in r²SCAN+rVV10, PBEsol, the LDA and HSE06: 3 changes are off by 169%, 287%, 240% and 305% of their mean size (mark 50%); the sign is right in 0, 0, 0 and 0 of 3 (mark 100%). That misses.", "No superlattice has a check against measurements.", "No energy of splitting has a check against measurements.", "In four cases, finer k-meshes moved these energies by up to 1.5 meV per formula unit (6% of that difference), and HSE06's by up to 4 meV (1% of that one).", "The learned potential slightly favours polar forms. Of the first 135 cells that were searched again from another seed, two ended lower, by 1 and 4 meV per formula unit. "], "a_formula_unit_could_split_into": {"rutile TiO₂": 0.5, "rutile GeO₂": 0.5}, "its energy over the compounds into which it could split, in meV per formula unit": {"r²SCAN+rVV10": 10.0, "PBEsol": -0.5, "LDA": 0.6, "HSE06": 14.0, "methods_agree_on_the_sign": "too close to tell"}, "each_phase_in_r²SCAN+rVV10": {"rutile": {"space_group": "Pmn2_1", "a_b_c_A": [4.507, 4.497, 2.908], "volume_per_formula_unit_A3": 29.47, "mean_bond_A_and_coordination": {"Ti": [1.944, 5.9], "Ge": [1.896, 6.0]}, "framework's_bonds": {"ideal": 48, "lost": 0, "new": 0}, "largest_shift_from_an_ideal_site_A": 0.07, "HSE06_gap_eV": 3.34}, "rutile TiO₂": {"space_group": "P4_2/mnm", "a_b_c_A": [4.584, 4.584, 2.951], "volume_per_formula_unit_A3": 31.0, "mean_bond_A_and_coordination": {"Ti": [1.954, 6.0]}, "framework's_bonds": {"ideal": 48, "lost": 0, "new": 0}, "largest_shift_from_an_ideal_site_A": 0.0, "HSE06_gap_eV": 3.4}, "rutile GeO₂": {"space_group": "P4_2/mnm", "a_b_c_A": [4.404, 4.404, 2.875], "volume_per_formula_unit_A3": 27.87, "mean_bond_A_and_coordination": {"Ge": [1.887, 6.0]}, "framework's_bonds": {"ideal": 48, "lost": 0, "new": 0}, "largest_shift_from_an_ideal_site_A": 0.0, "HSE06_gap_eV": 3.77}}, "run_times": ["a search with the learned potential PET-MAD, 3 runs (24 atoms): 45 to 63 s each on 16 vCPUs (AMD EPYC, Intel Xeon).", "PBEsol relaxation in VASP, 8 runs (24 atoms): 178 to 577 s each on 16 vCPUs (AMD EPYC, Intel Xeon).", "PBEsol forces on displaced atoms in VASP, 11 runs (24 atoms): 512 to 931 s each on 16 vCPUs (AMD EPYC, Intel Xeon).", "r²SCAN+rVV10 relaxation in VASP, 6 runs (24 atoms): 648 to 1,492 s each on 16 vCPUs (AMD EPYC, Intel Xeon).", "PBEsol permittivity and Born charges by perturbation theory in VASP, 4 runs (24 atoms): 937 to 1,226 s each on 16 vCPUs (AMD EPYC, Intel Xeon).", "r²SCAN+rVV10 forces on displaced atoms in VASP, 7 runs (24 atoms): 570 to 924 s each on 16 vCPUs (AMD EPYC, Intel Xeon).", "r²SCAN+rVV10 forces on a crystal that slides across the grid in VASP, 5 runs (24 atoms): 154 to 357 s each on 16 vCPUs (AMD EPYC, Intel Xeon).", "r²SCAN+rVV10 relaxation under constant forces in VASP (24 atoms): 756 s on 16 vCPUs (Intel Xeon).", "r²SCAN+rVV10 levels on a fine mesh in VASP (24 atoms): 786 s on 16 vCPUs (AMD EPYC).", "PBEsol relaxation under constant forces in VASP (24 atoms): 227 s on 16 vCPUs (AMD EPYC).", "PBEsol levels on a fine mesh in VASP, 4 runs (24 atoms): 126 to 489 s each on 16 vCPUs (AMD EPYC, Intel Xeon).", "LDA relaxation in VASP, 3 runs (24 atoms): 311 to 877 s each on 16 vCPUs (AMD EPYC).", "LDA forces on displaced atoms in VASP, 3 runs (24 atoms): 286 to 608 s each on 16 vCPUs (AMD EPYC, Intel Xeon).", "LDA permittivity and Born charges by perturbation theory in VASP (24 atoms): 911 s on 16 vCPUs (AMD EPYC).", "LDA relaxation under constant forces in VASP (24 atoms): 144 s on 16 vCPUs (AMD EPYC).", "LDA levels on a fine mesh in VASP (24 atoms): 298 s on 16 vCPUs (AMD EPYC).", "HSE06 single point in VASP, 3 runs (24 atoms): 557 to 671 s each on 32 vCPUs (AMD EPYC, Intel Xeon).", "dielectric-dependent hybrid single point in VASP (24 atoms): 851 s on 32 vCPUs (AMD EPYC)."]}